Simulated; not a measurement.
{"formula": "Ag6TaVSe8", "space_group": "P-4m2", "property": "band gap", "method": {"name": "HSE06, without phonons or spin–orbit coupling, but for the values that name the coupling", "program": "dft", "known_error": "In our tests on nine compounds of Cu with an early transition metal, HSE06 was usually too wide, by 0.3 eV on average, and in two such oxides of Ag it was within 0.25."}, "notes": ["Whether the gap is direct is left open, since the calculated cell is nearly 8 copies of a smaller one, whose bands it folds together.", "The change that spin–orbit coupling makes to the gap is from HSE06 made self-consistent with it."], "structure": {"cell": {"a": 8.651, "c": 6.121}, "sites": [["Ag", "1a", 0, 0, 0], ["Ag", "1b", 0.5, 0.5, 0], ["Ag", "4i", 0.2489, 0.2489, 0.5], ["Ta", "1c", 0.5, 0.5, 0.5], ["V", "1d", 0, 0, 0.5], ["Se", "4j", 0.2249, 0, 0.2743], ["Se", "4k", 0.2661, 0.5, 0.2669]], "relaxed_in": "r²SCAN+rVV10", "starting_structure": "a guess, made by putting other elements into another crystal's structure, and relaxing or resizing it with learned potentials"}, "values": {"band_gap_eV": 1.67, "gap_type": null, "least_direct_gap_eV": null, "band_gap_with_spin_orbit_eV": 1.64}, "ground_state": {"method": "r²SCAN+rVV10", "program": "dft", "energy_above_hull_meV_per_atom": 44, "band_gap_eV": 0.89, "band_gap_with_spin_orbit_eV": 0.87, "magnetic_order": "none"}, "run_times": {"this_property": ["HSE06 single point with band energies (16 atoms, 54 k-points, bands at 4 k-points): 45 s on 32 vCPUs (AMD EPYC).", "HSE06 single point (16 atoms, 8 k-points): 19 s on 16 vCPUs (AMD EPYC).", "HSE06+SOC single point (16 atoms, 8 k-points): 2.2 min on 16 vCPUs (AMD EPYC).", "Together these used 65 vCPU-minutes."]}}